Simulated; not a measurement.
{"formula": "SrCa2LaTe4", "space_group": "P2/m", "property": "surface energy and work function", "of": {"face": "(0 0 1)", "termination": "half a plane of SrCa, with 2 Te at 1.88 Å beneath it as cut"}, "method": {"name": "r²SCAN+rVV10 on a slab", "program": "dft", "known_error": "In our r²SCAN tests, work functions were 0.2 eV too low on average and up to 0.7 (37 faces of 16 crystals), and five elements' mean surface energies within 21% of measurement; compounds' are untested."}, "notes": ["The surface stress is rough: in our test on one face of a metal, it went from 0.8 to 1.9 N/m with the mesh and the thickness.", "The cut leaves half of one plane on each side, and a face that ends in a whole plane can have very different values.", "The cut breaks 8.4 Ca–Te (3.18 to 3.19 Å) and 8.4 Sr–Te (3.28 Å) bonds per nm², for the two new faces together.", "The slab is bare and stoichiometric. A learned potential (PET-OMat) chose its cut and starting positions, from which r²SCAN+rVV10 relaxed it. A reconstruction may have been missed, and no other thickness was tried.", "The values leave out spin–orbit coupling."], "structure": {"cell": {"a": 7.888, "b": 4.537, "c": 7.909, "beta": 109.31}, "sites": [["Sr", "1a", 0, 0, 0], ["Ca", "1e", 0.5, 0.5, 0], ["Ca", "1g", 0.5, 0, 0.5], ["La", "1f", 0, 0.5, 0.5], ["Te", "2m", 0.2602, 0, 0.7516], ["Te", "2n", 0.2611, 0.5, 0.2565]], "relaxed_in": "r²SCAN+rVV10", "starting_structure": "a calculated one from the Alexandria database", "slab": {"atoms": 32, "thickness_A": 14.9, "surface_cell": {"a": 7.89, "b": 9.07, "gamma": 90.0}}}, "values": {"surface_energy_J_per_m2": 0.95, "work_function_eV": 2.66, "tensile_surface_stress_averaged_over_directions_N_per_m": 0.0, "outer_atoms_move_out_from_slab_middle_A": {"Sr": -0.13, "Ca": -0.39}}, "ground_state": {"method": "r²SCAN+rVV10", "program": "dft", "energy_above_hull_meV_per_atom": 37, "magnetic_order": "none"}, "run_times": {"this_property": ["The learned potential PET-OMat, first guess at the structure, which DFT may not use (8 atoms): 11 s on 4 vCPUs (AMD EPYC).", "The learned potential PET-OMat, screening and relaxations of candidate slabs, 3 runs (at most 112 atoms): from 13 s (1 face) to 2.3 min (14 faces) on 16 vCPUs (AMD EPYC), summing to 2.9 min.", "r²SCAN+rVV10 relaxation in a fixed cell, 3 runs (cell with vacuum): from 18 s (16 atoms, 32 k-points, 4 steps) to 2.0 min (32 atoms, 20 k-points, 5 steps) on 16 vCPUs, summing to 3.8 min.", "r²SCAN+rVV10 single point, 6 runs: from 13 s (8 atoms, 792 k-points) to 64 s (32 atoms, 36 k-points, cell with vacuum) on 16 vCPUs, summing to 4.6 min.", "Together these used 3.0 vCPU-hours.", "These runs were for 3 cuts of its faces together."]}}